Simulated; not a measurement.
{"formula": "BaAgSi2", "space_group": "Cmcm", "property": "relaxed structure and formation energy", "method": {"name": "r²SCAN", "program": "dft", "known_error": "On alloys and other crystals with few anions or none in our tests, it missed measured formation enthalpies by 0.05 eV per atom and volumes by 1.5% on average. Its competing phases and elements may have used any of our builds. Put on one zero, their energies agreed within 0.13 meV per atom in nine of ten, but about one magnetic run in fifty ended in another state."}, "notes": ["A learned potential took the relaxation's first steps, and DFT finished it. No distortion of lower symmetry was looked for, except any that an order of spins or orbitals brings, so the crystal may be unstable against one.", "The hull is built from a list of measured and predicted phases of these elements, in the same method. Most of those were relaxed by a learned potential and then loosely by DFT, which in a few left the potential's cell as it was.", "In our tests the cohesive energies of 22 transition metals missed by 0.4 eV per atom on average, and a compound carries its elements' errors in proportion.", "The states at the Fermi level are averaged over about 0.1 eV.", "A label such as Si1 counts that element's sites, in the structure's order.", "The formation energy is relative to bcc Ba, fcc Ag and diamond Si.", "Our list of phases has no other structure of this formula, so none was compared."], "values": {"formation_energy_eV_per_atom": -0.319, "energy_above_hull_meV_per_atom": 69, "cohesive_energy_eV_per_atom": 3.88, "band_gap_eV": 0.0, "states_at_fermi_level_per_eV_per_atom": 0.34, "unenhanced_sommerfeld_coefficient_mJ_per_K2_per_mol_of_atoms": 0.81, "density_g_per_cm3": 5.36, "volume_Å3_per_atom": 23.32, "magnetic_order": "none", "dimensions_of_bonding": 3, "is_polar": false, "nearest_neighbours_Å": {"Si–Si": 2.37, "Ag–Si": 2.6, "Ba–Si": 3.41}, "neighbours": {"Ba": "10 Si (2 at 3.41, 4 at 3.46 and 4 at 3.49 Å) and 4 Ag (2 at 3.43 and 2 at 3.45 Å) [1 more Si at 3.95 Å]", "Ag": "4 Si (2 at 2.60 and 2 at 2.81 Å), 4 Ag at 3.27 Å and 4 Ba (2 at 3.43 and 2 at 3.45 Å)", "Si1": "1 Si at 2.37 Å, 4 Ag (2 at 2.60 and 2 at 2.81 Å) and 4 Ba at 3.46 Å [1 more Ba at 3.95 Å]", "Si2": "3 Si (1 at 2.37 and 2 at 2.53 Å) and 6 Ba (2 at 3.41 and 4 at 3.49 Å)"}, "lowest_mixture_of_other_formulas": [{"formula": "Ba2AgSi3", "space_group": "Fddd", "share_of_atoms": 0.75, "formation_energy_eV_per_atom": -0.518, "structure_is_from": "the Materials Project"}, {"formula": "Ag", "share_of_atoms": 0.125}, {"formula": "Si", "share_of_atoms": 0.125}], "energy_above_that_mixture_meV_per_atom": 69}, "structure": {"cell": {"a": 4.79, "b": 17.507, "c": 4.451}, "sites": [["Ba", "4c", 0, 0.1047, 0.25], ["Ag", "4c", 0, 0.7463, 0.25], ["Si", "4c", 0, 0.3301, 0.25], ["Si", "4c", 0, 0.4657, 0.25]], "relaxed_in": "r²SCAN", "before_relaxation": {"source": "a calculated one from the Alexandria database", "space_group": "Cmcm", "cell": {"a": 4.803, "b": 17.631, "c": 4.456}, "sites": [["Ba", "4c", 0, 0.1039, 0.25], ["Ag", "4c", 0, 0.7476, 0.25], ["Si", "4c", 0, 0.3297, 0.25], ["Si", "4c", 0, 0.4656, 0.25]]}}, "notes_on_the_results": {"notes": ["No moments survive from a start with parallel spins."]}, "run_times": {"relaxation_and_ground_state": ["The learned potential PET-MAD, first guess at the structure, which DFT may not use (8 atoms): 11 s on 4 vCPUs (AMD EPYC).", "r²SCAN single point, 4 runs (8 atoms): from 12 s (160 k-points, light settings) to 29 s (448 k-points) on 4 vCPUs (Intel Xeon), summing to 81 s.", "r²SCAN relaxation (8 atoms, 224 k-points, 5 steps): 9 s on 16 vCPUs (Intel Xeon).", "r²SCAN single point with band energies (8 atoms, 280 k-points, bands at 220 k-points): 5 s on 16 vCPUs (AMD EPYC).", "Together these used 9.9 vCPU-minutes."]}}